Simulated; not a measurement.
{"formula": "EuRuRhGe2", "space_group": "I-4m2", "property": "plasma frequency and Fermi velocity", "method": {"name": "r²SCAN", "program": "The DFT code and BoltzTraP2 26.3.1", "known_error": "In our tests on 28 metals, its plasma frequencies missed the measured ones by 13% in the median and were mostly too high, most of all in the magnets Fe and FeSn, at 1.7 and 2.6 times the measured."}, "notes": ["BoltzTraP2 interpolated the bands from 210 irreducible k-points. The sums over the Fermi surface are at 300 K, without spin–orbit coupling. The plasma frequency is Drude's, unscreened. All electrons are taken to have one mean free path λ, which isn't calculated. Correlations that make electrons heavier are left out.", "These are the figures of the magnetic order that is given, and can change much with that order.", "The remaining notes are on the crystal's structure and ground state.", "r²SCAN puts Eu's filled 4f levels too high, which narrows the gap of a compound of divalent Eu or closes it, and its volume can be 5% too small. It also binds trivalent Eu too weakly, by about 0.6 eV for each Eu atom beyond its usual error, in our test against measurement.", "r²SCAN can choose the wrong magnetic order in a metal."], "caution": "The crystal's structure or ground state is in some doubt; see the notes after the results.", "structure": {"cell": {"a": 4.223, "c": 10.327}, "sites": [["Eu", "2a", 0, 0, 0], ["Ru", "2c", 0, 0.5, 0.25], ["Rh", "2d", 0, 0.5, 0.75], ["Ge", "4e", 0, 0, 0.3673]], "relaxed_in": "r²SCAN", "starting_structure": "a calculated one from the Open Quantum Materials Database"}, "values": {"plasma_frequency_eV": 3.53, "rms_fermi_velocity_1e5_m_per_s": 3.79, "resistivity_times_mean_free_path_1e-16_ohm_m2": 16.7, "lowest_plasma_frequency_eV": 3.12, "highest_plasma_frequency_eV": 4.23, "resistivity_times_mean_free_path_along_best_axis_1e-16_ohm_m2": 12.3, "resistivity_times_mean_free_path_along_worst_axis_1e-16_ohm_m2": 20.2, "spin_polarisation_of_current_percent": -20}, "ground_state": {"method": "r²SCAN", "program": "dft", "energy_above_hull_meV_per_atom": 0, "magnetic_order": "ferromagnetic", "kind_of_order_is_decided_in_this_method": false}, "notes_on_the_results": {"notes": ["The plasma frequency is 3.12 eV in the ab plane and 4.23 along c, with a root mean square of 3.53.", "The resistivity times λ is 20.2 × 10⁻¹⁶ Ω m² in the ab plane and 12.3 along c, with a harmonic mean of 16.7.", "The mean plasma frequency is 2.24 eV for the majority spin and 2.73 eV for the minority spin, which add in squares. In these sums the two spins have 0.44 and 0.18 states per eV and atom, with root-mean-square velocities of 2.85 and 5.46 × 10⁵ m/s. With one relaxation time, the current's spin polarisation is 20%, in favour of the minority spin.", "The remaining notes are on the crystal's structure and ground state.", "The magnetic order is undecided, since the lowest states are too close to rank with confidence."]}, "run_times": {"this_property": ["r²SCAN single point with band energies, 3 runs (5 atoms, 12×12×12 k-mesh, spin-polarised): from 10 s (bands at 89 k-points) to 16 s (bands at 320 k-points) on 16 vCPUs (AMD EPYC), summing to 38 s.", "BoltzTraP2, band interpolation and Boltzmann transport, 2 runs (5 atoms, 13 bands): 11 s (89 irreducible k-points) and 12 s (210 irreducible k-points) on 4 vCPUs (AMD EPYC).", "Together these used 12 vCPU-minutes."]}}